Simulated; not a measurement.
{"formula": "CaLa2O4", "space_group": "Fd-3m", "property": "relaxed structure and formation energy", "method": {"name": "r²SCAN", "program": "dft", "known_error": "On oxides and halides in our tests, it missed measured formation enthalpies by 0.07 eV per atom and volumes by 1% on average. Its competing phases and elements may have used any of our builds. Put on one zero, their energies agreed within 0.13 meV per atom in nine of ten, but about one magnetic run in fifty ended in another state."}, "notes": ["A learned potential took the relaxation's first steps, and DFT finished it. No distortion of lower symmetry was looked for, except any that an order of spins or orbitals brings, so the crystal may be unstable against one.", "The hull is built from a list of measured and predicted phases of these elements, in the same method. Most of those were relaxed by a learned potential and then loosely by DFT, which in a few left the potential's cell as it was.", "The formation energy is relative to fcc Ca, double hcp La and O₂ molecules.", "The gap in r²SCAN is typically 20 to 30% too narrow, by our tests."], "caution": "Some of these results are doubtful; see the notes after them.", "values": {"formation_energy_eV_per_atom": -3.392, "energy_above_hull_meV_per_atom": 158, "cohesive_energy_eV_per_atom": 6.44, "band_gap_eV": 4.32, "gap_is_direct": false, "least_direct_gap_eV": 4.4, "density_g_per_cm3": 4.86, "volume_Å3_per_atom": 18.63, "magnetic_order": "none", "dimensions_of_bonding": 3, "is_polar": false, "nearest_neighbours_Å": {"Ca–O": 2.37, "La–O": 2.44}, "neighbours": {"Ca": "4 O at 2.37 Å [CaO₄ tetrahedron]", "La": "6 O at 2.44 Å [LaO₆ octahedron, angles 85 to 95°]", "O": "1 Ca at 2.37 Å and 3 La at 2.44 Å"}, "shortest_distances_of_other_pairs_Å": {"La–La": 3.59}, "lowest_mixture_of_other_formulas": [{"formula": "La2O3", "space_group": "P-3m1", "share_of_atoms": 0.714, "formation_energy_eV_per_atom": -3.683, "structure_is_from": "the Materials Project"}, {"formula": "CaO", "space_group": "Fm-3m", "share_of_atoms": 0.286, "formation_energy_eV_per_atom": -3.219, "structure_is_from": "the Materials Project"}], "energy_above_that_mixture_meV_per_atom": 158}, "structure": {"origin_choice": 2, "cell": {"a": 10.143}, "sites": [["Ca", "8a", 0.125, 0.125, 0.125], ["La", "16d", 0.5, 0.5, 0.5], ["O", "32e", 0.2598, 0.2598, 0.2598]], "relaxed_in": "r²SCAN", "before_relaxation": {"source": "a calculated one from the Open Quantum Materials Database", "space_group": "Fd-3m", "origin_choice": 2, "cell": {"a": 10.087}, "sites": [["Ca", "8a", 0.125, 0.125, 0.125], ["La", "16d", 0.5, 0.5, 0.5], ["O", "32e", 0.2597, 0.2597, 0.2597]]}}, "notes_on_the_results": {"notes": ["Through its 4 O, Ca shares corners with 12 La. Through its 6 O, La shares edges with 6 La, and corners with 6 Ca.", "Another structure of this formula, one built by analogy with a form of BaLa₂O₄, in space group Pnma, lies 27 meV per atom below the crystal. That structure has a formation energy of −3.419 eV per atom and 15.9 Å³ per atom, and is listed with 28 atoms in its primitive cell. On its own mesh of k-points, that structure's gap is 3.5 eV in r²SCAN.", "No moments survive from a start with parallel spins.", "The band gap is indirect, from L to Γ. The least direct gap lies at Γ."]}, "run_times": {"relaxation_and_ground_state": ["The learned potential PET-MAD, first guess at the structure, which DFT may not use (14 atoms): 23 s on 4 vCPUs (Intel Xeon).", "r²SCAN single point, 2 runs (14 atoms): 12 s (4×4×4 k-mesh, spin-polarised) and 12 s (6×6×6 k-mesh) on 4 vCPUs.", "r²SCAN relaxation (14 atoms, 4×4×4 k-mesh, 5 steps): 12 s on 4 vCPUs (AMD EPYC).", "r²SCAN single point with band energies, 2 runs (14 atoms, 4×4×4 k-mesh): 8 s (bands at 5 k-points) and 9 s (bands at 20 k-points) on 4 vCPUs (AMD EPYC).", "Together these used 5.1 vCPU-minutes."]}}